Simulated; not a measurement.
{"formula": "MgCrAs2O7", "space_group": "P2_1/c", "property": "effective masses", "method": {"name": "r²SCAN+U without spin–orbit coupling or phonons, as the bare bands' conductivity masses, averaged over each edge's carriers at 300 K", "program": "The DFT code and BoltzTraP2 26.3.1"}, "notes": ["A carrier's mass is the harmonic mean over directions.", "The distance to the next band is the least at one k-point, among the states within 0.1 eV of the edge.", "The moments are held in their order, which a real crystal may have lost at 300 K. Another order, even of nearly the same energy, can halve or double a heavy mass.", "Values are capped at 50 mₑ. A heavier mass is only rough, and the interpolation's noise can make it far too light.", "These masses can depend strongly on the U, and with the same U two codes differed by a quarter in one of our tests. Real carriers in such a crystal may hop as small polarons, which are left out.", "Coordinates of k are in the reciprocal axes of the conventional cell.", "The remaining notes are on the crystal's structure and ground state.", "In our tests on oxides, the gap in r²SCAN with a U missed measured ones by 0.5 eV on average, and was about as often too wide as too narrow.", "r²SCAN+U can choose the wrong magnetic order, or give one to a crystal that really has none."], "caution": "Some of these results are doubtful; see the notes after them.", "structure": {"cell": {"a": 7.219, "b": 8.569, "c": 9.592, "beta": 113.96}, "sites": [["Mg", "4e", 0.2341, 0.068, 0.1113], ["Cr", "4e", 0.2879, 0.0597, 0.6547], ["As", "4e", 0.0462, 0.7297, 0.7344], ["As", "4e", 0.4647, 0.7296, 0.0334], ["O", "4e", 0.0104, 0.5891, 0.6057], ["O", "4e", 0.1429, 0.2425, 0.7057], ["O", "4e", 0.1041, 0.5992, 0.1845], ["O", "4e", 0.2417, 0.653, 0.8961], ["O", "4e", 0.3698, 0.2414, 0.5491], ["O", "4e", 0.4282, 0.6002, 0.6], ["O", "4e", 0.4858, 0.0835, 0.3393]], "relaxed_in": "r²SCAN+U (U = 1 eV on Cr)", "starting_structure": "a calculated one from the Materials Project"}, "values": {"electron_mass_mₑ": 0.47, "electron_masses_by_direction_mₑ": {"at 4° from c": 0.43, "at 4° from the normal to the bc plane": 0.48, "along b": 0.49}, "electron_density_of_states_mass_mₑ": 0.46, "effective_density_of_conduction_states_at_300_K_per_cm3": 7.8e+18, "conduction_bottom_at": "Γ", "distance_to_the_next_conduction_band_of_its_spin_eV": 0.83, "hole_mass_mₑ": 38, "hole_masses_by_direction_mₑ": {"at 14° from the normal to the ab plane": 14, "at 14° from a": "over 50", "along b": "over 50"}, "hole_density_of_states_mass_mₑ": 18, "effective_density_of_valence_states_at_300_K_per_cm3": 1.8e+21, "valence_top_at": "zone-boundary point k = (0.5, 0.5, 0)", "distance_to_the_next_valence_band_of_its_spin_eV": 0.01}, "ground_state": {"method": "r²SCAN+U", "program": "dft", "energy_above_hull_meV_per_atom": 108, "magnetic_order": "antiferromagnetic", "kind_of_order_is_decided_in_this_method": false}, "notes_on_the_results": {"notes": ["Holes, whose edge lies at the zone-boundary point k = (0.5, 0.5, 0): 14.1 mₑ at 14° from the normal to the ab plane, 140 at 14° from a and 620 along b, with a harmonic mean of 37.7. Their density-of-states mass, with all bands and valleys, is 17.5 mₑ. At the edge's own wavevector, the next band of its spin lies 0.06 eV lower. Among the states within 0.1 eV of the edge, that vertical distance falls to about 0.01 eV.", "The gap of these bands, 1.53 eV, is well under HSE06's, 2.76, but HSE06 can overstate the gaps of such compounds, so either may be the nearer.", "The remaining notes are on the crystal's structure and ground state.", "The crystal's relaxation moved far from the starting structure.", "The magnetic order is undecided, since the lowest states are too close to rank with confidence.", "The gap depends on the order: in r²SCAN+U and on the same k-points, another state, with a net moment of 4.0 μB per formula unit, has a gap that is 0.06 eV narrower."], "on_the_method": {"known_error": "We have no test on magnets or on bands as narrow as its holes', whose masses depend strongly on the functional and the U, and whose real carriers often hop as small polarons."}}, "run_times": {"this_property": ["r²SCAN+U single point with band energies, 5 runs (44 atoms, 72 k-points, spin-polarised): from 63 s (bands at 61 k-points) to 9.9 min (bands at 320 k-points) on 16 vCPUs, summing to 21 min.", "BoltzTraP2, band interpolation and Boltzmann transport (44 atoms, 6 bands, 404 irreducible k-points): 7 s on 4 vCPUs (AMD EPYC).", "Together these used 5.7 vCPU-hours."]}}